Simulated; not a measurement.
{"formula": "Ti2Se3", "space_group": "C2/m", "property": "plasma frequency and Fermi velocity", "method": {"name": "r²SCAN", "program": "The DFT code and BoltzTraP2 26.3.1", "known_error": "In our tests on 28 metals, its plasma frequencies missed the measured ones by 13% in the median and were mostly too high, most of all in the magnets Fe and FeSn, at 1.7 and 2.6 times the measured."}, "notes": ["BoltzTraP2 interpolated the bands from 2018 irreducible k-points. The sums over the Fermi surface are at 300 K, without spin–orbit coupling, averaged over magnetic domains. The plasma frequency is Drude's, unscreened. All electrons are taken to have one mean free path λ, which isn't calculated. Correlations that make electrons heavier are left out.", "These are the figures of the magnetic order that is given, and can change much with that order.", "The remaining notes are on the crystal's structure and ground state.", "Without a U, r²SCAN can turn an insulating sulfide or selenide with moments into a metal, as r²SCAN did GaV₄S₈ in our tests, though most such metals had no gap in HSE06 either.", "r²SCAN can give a metal moments that are too large, or that the real one lacks, and can choose the wrong order."], "caution": "The crystal's structure or ground state is in some doubt; see the notes after the results.", "structure": {"cell": {"a": 6.271, "b": 10.864, "c": 6.389, "beta": 108.52}, "sites": [["Ti", "2a", 0, 0, 0], ["Ti", "2d", 0, 0.5, 0.5], ["Ti", "4g", 0, 0.3235, 0], ["Se", "4i", 0.2557, 0, 0.758], ["Se", "8j", 0.2491, 0.1676, 0.257]], "relaxed_in": "r²SCAN", "starting_structure": "a calculated one from the Open Quantum Materials Database"}, "values": {"plasma_frequency_eV": 1.56, "rms_fermi_velocity_1e5_m_per_s": 2.06, "resistivity_times_mean_free_path_1e-16_ohm_m2": 45.1, "lowest_plasma_frequency_eV": 1.4, "highest_plasma_frequency_eV": 1.66, "resistivity_times_mean_free_path_along_best_axis_1e-16_ohm_m2": 42.2, "resistivity_times_mean_free_path_along_worst_axis_1e-16_ohm_m2": 51.5}, "ground_state": {"method": "r²SCAN", "program": "dft", "energy_above_hull_meV_per_atom": 35, "magnetic_order": "antiferromagnetic", "kind_of_order_is_decided_in_this_method": false}, "notes_on_the_results": {"notes": ["The plasma frequency is 1.66 eV at 3° from the normal to the bc plane, 1.60 at 3° from c and 1.40 along b, with a root mean square of 1.56. On their own k-mesh, these sums have 0.45 states per eV and atom at the Fermi level.", "The resistivity times λ is 42.2 × 10⁻¹⁶ Ω m² at 2° from [101], 42.7 along [10−1] and 51.5 along b, with a harmonic mean of 45.1.", "The remaining notes are on the crystal's structure and ground state.", "The crystal lies 35 meV per atom above another structure of this formula, one from OQMD in space group P2_1/m.", "The magnetic order is undecided, since the lowest states are too close to rank with confidence.", "In its magnetic order, a distortion strains the crystal by up to 0.5% and shifts atoms by up to 0.08 Å, which is averaged out in the structure that is given."]}, "run_times": {"this_property": ["r²SCAN single point with band energies, 11 runs (20 atoms, 256 k-points, spin-polarised): from 97 s (bands at 98 k-points) to 3.8 min (bands at 504 k-points) on 16 vCPUs (AMD EPYC), summing to 33 min.", "BoltzTraP2, band interpolation and Boltzmann transport, 4 runs (20 atoms, 16 bands): from 4 s (98 irreducible k-points) to 23 s (2,018 irreducible k-points) on 4 vCPUs (AMD EPYC), summing to 37 s.", "Together these used 8.7 vCPU-hours."]}}